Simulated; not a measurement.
{"material": "Cu on Ga₂AsP(110)", "family": "semiconductors under one contact", "design": {"semiconductor": "Ga2AsP", "face": "(110)", "contact": "Cu"}, "name": "Cu on Ga₂AsP(110)", "semiconductor": "Ga2AsP", "semiconductor_face": "(110)", "contact": "Cu", "contact_structure": "fcc", "contact_space_group": "Fm-3m", "spin": "none, so any magnetic order is left out", "terminating_element": null, "segregated_element": null, "method": "Periodic cells of alternating semiconductor and contact, each with two interfaces and its own orientation of the contact, which takes the strain. The learned potential PET-MAD chose each cell's endings and arrangement. Our DFT code then relaxed all but the semiconductor's middle in r²SCAN (PAW, 480 eV). A barrier joins r²SCAN's Fermi level to the bulk's HSE06 band edges through the electrostatic potential in that middle, with spin–orbit coupling in the valence edge. It and the interface energy are means of the cell's two interfaces. The interface energy is against the bulk semiconductor and the strained contact, whose strain energy is the learned potential's, at the chemical potentials given, which are in the middle of any range that is left free, and against the pure element for any added atoms. That with no reservoir has each cell at the potentials that favour it least, of those that the two crystals allow with the difference between the two mixed elements held as given. A relaxation has settled once its forces are under 0.12 eV/Å and the next step promises under 0.03 eV, or once they are under 0.35 eV/Å and two steps have gained under 0.03 eV.", "check_against_measurements": {"summary": "The calculated electron barriers were compared with 84 published values, for cleanly laid metals and a few silicides on 16 semiconductors, and their difference between two semiconductors under one contact was 0.42 eV off (root mean square), or 0.38 eV without two partly finished cases. Diamond, SiC, GaN and ZnO were then set aside, as their barriers had been 0.6 to 1.2 eV off in separate checks of changing the contact, and on the other eleven it was 0.30 eV off, against 0.58 eV for predicting none, with barriers that were 0.16 eV too low on average, and nearly 0.4 eV on ZnS, ZnTe and CdTe. The difference between two contacts on one III–V crystal was worse than predicting none, and so was that between two nitrides or other such compounds on Si or Ge. On Ge, counting a later comparison, six of the seven contacts that were calculated under 0.35 eV measure 0.49 to 0.60. The ordered alloys, InAs, GaSb, AlSb, AlP, BP, BAs, BeTe, CdSe, the polar faces of CdS, compound contacts on any of these but Si and Ge, hole barriers, interface energies and the effect of changing the face are unchecked.", "properties": {"electron barrier": {"bar": "missed, with an error in a change of 0.42 eV, against a bar of 0.40 and 1.50 for predicting no change, once two partly finished cases are counted", "least_change_taken_as_resolved": "0.45 eV"}}, "failed": {"a barrier's change between two contacts on one III–V crystal": "an error in a change of 0.22 eV, against a bar of 0.40 and 0.17 for predicting no change", "a barrier's change between two nitrides or other such compounds on Si or Ge": "an error in a change of 0.36 eV, against a bar of 0.40 and 0.26 for predicting no change"}}, "notes": ["arsenic's chemical potential is against its layers as r²SCAN relaxed them, which lie much further apart than in grey arsenic", "every interface is clean and at 0 K; the search lets the outer 3 to 4 Å of each crystal mix, which for a reactive metal can take up most or all of the contact, as that may be only 11 Å thick", "the search is short and can miss the lowest arrangement, and the barriers have no image lowering or band bending", "the k-mesh is shifted to leave out the zone's centre, so states at a band's very edge aren't sampled; a negative barrier means that the Fermi level lies in the band, and its size is rough", "VASP supplied the band edges' small steps from the k-mesh to the true extrema, and the spin–orbit shift", "the two mixed elements' chemical potentials differ as the energies of formation of GaAs and GaP do, or as nearly as the contact allows", "Ga₂AsP is an ordered crystal, which stands for the alloy with equal parts"], "electron_barrier_eV": 1.0, "hole_barrier_eV": 0.81, "hse06_band_gap_eV": 1.81, "interface_energy_J_per_m2": 1.1, "interface_energy_with_no_reservoir_J_per_m2": 1.1, "values_are": "means over the cells", "cells_without_a_result": 0, "barrier_standard_error_eV": 0.07, "barrier_standard_error_is": "from the 0.14 eV by which such a contact's cells usually scatter", "chemical_potentials_against_the_elements_eV": {"Ga": -0.44, "As": -0.44, "P": -0.59, "Cu": 0.0}, "cells": [{"contact_face": "(111)", "contact_strains_percent": [3.6, 1.5], "area_angstrom2": 87.4, "formula": "As28Cu105Ga52P24", "electron_barrier_eV": 1.03, "hole_barrier_eV": 0.77, "interface_energy_J_per_m2": 0.98, "k_mesh": [4, 2, 1], "largest_force_eV_per_angstrom": 0.034, "relaxation_settled": true, "thickest_mixed_layer_angstrom": 0.0, "contact_atoms": 105, "contact_atoms_over_3.6_angstrom_from_the_semiconductors": 75, "structure_from_the_learned_potential": {"lattice_angstrom": [[3.93, 5.561, 0.0], [-11.791, 5.561, 0.0], [-2.345, 0.944, 39.925]], "species": ["Cu", "Cu", "Cu", "Cu", "Cu", "Cu", "Cu", "Cu", "Cu", "Cu", "Cu", "Cu", "Cu", "Cu", "Cu", "Cu", "Cu", "Cu", "Cu", "Cu", "Cu", "Cu", "Cu", "Cu", "Cu", "Cu", "Cu", "Cu", "Cu", "Cu", "Ga", "As", "Ga", "As", "Ga", "As", "Ga", "As", "P", "P", "P", "P", "Ga", "Ga", "Ga", "Ga", "Ga", "Ga", "Ga", "Ga", "As", "As", "As", "As", "Ga", "P", "Ga", "P", "Ga", "P", "Ga", "P", "As", "Ga", "As", "Ga", "As", "Ga", "As", "Ga", "Ga", "P", "Ga", "P", "Ga", "P", "Ga", "P", "As", "Ga", "As", "Ga", "As", "Ga", "As", "Ga", "Ga", "P", "Ga", "P", "Ga", "P", "Ga", "P", "As", "Ga", "As", "Ga", "As", "Ga", "As", "Ga", "Ga", "P", "Ga", "P", "Ga", "P", "Ga", "P", "As", "As", "As", "As", "Ga", "Ga", "Ga", "Ga", "Ga", "Ga", "Ga", "Ga", "P", "P", "P", "P", "As", "As", "Ga", "Ga", "As", "Ga", "Ga", "As", "Cu", "Cu", "Cu", "Cu", "Cu", "Cu", "Cu", "Cu", "Cu", "Cu", "Cu", "Cu", "Cu", "Cu", "Cu", "Cu", "Cu", "Cu", "Cu", "Cu", "Cu", "Cu", "Cu", "Cu", "Cu", "Cu", "Cu", "Cu", "Cu", "Cu", "Cu", "Cu", "Cu", "Cu", "Cu", "Cu", "Cu", "Cu", "Cu", "Cu", "Cu", "Cu", "Cu", "Cu", "Cu", "Cu", "Cu", "Cu", "Cu", "Cu", "Cu", "Cu", "Cu", "Cu", "Cu", "Cu", "Cu", "Cu", "Cu", "Cu", "Cu", "Cu", "Cu", "Cu", "Cu", "Cu", "Cu", "Cu", "Cu", "Cu", "Cu", "Cu", "Cu", "Cu", "Cu"], "cartesian_positions_angstrom": [[-0.604, 3.232, -15.95], [-7.927, 9.177, -15.95], [-0.305, 0.655, -15.934], [-10.02, 7.687, -15.932], [-7.65, 6.581, -15.915], [-5.559, 8.075, -15.899], [-0.861, 5.818, -15.901], [-5.057, 2.867, -15.894], [-9.748, 5.107, -15.909], [-2.73, 1.722, -15.9], [1.52, 4.738, -15.914], [-3.246, 6.921, -15.881], [-5.32, 5.448, -15.888], [-7.399, 3.972, -15.889], [-2.948, 4.34, -15.888], [0.917, 3.306, -13.968], [-1.235, 1.81, -13.944], [-1.745, 7.016, -13.904], [-6.438, 9.324, -13.922], [-8.527, 7.79, -13.912], [3.043, 4.892, -13.927], [-6.152, 6.734, -13.871], [-8.235, 5.27, -13.894], [-1.462, 4.442, -13.887], [-3.545, 2.864, -13.868], [-5.924, 4.11, -13.832], [-10.599, 6.369, -13.824], [-3.827, 5.562, -13.834], [-4.07, 8.115, -13.814], [0.622, 5.889, -13.771], [-9.85, 8.15, -11.824], [0.004, 4.273, -11.862], [-5.833, 8.136, -11.806], [-7.839, 9.691, -11.839], [-2.013, 2.738, -11.802], [-4.001, 4.267, -11.822], [-1.974, 8.192, -11.773], [-7.844, 4.204, -11.817], [-1.941, 1.412, -9.846], [-9.836, 6.93, -9.819], [-1.954, 6.937, -9.802], [-5.891, 6.934, -9.798], [-7.86, 11.158, -9.86], [0.035, 5.644, -9.829], [-7.862, 5.614, -9.813], [-3.924, 5.62, -9.784], [-1.945, 2.73, -7.861], [-9.825, 8.288, -7.858], [-1.962, 8.296, -7.844], [-5.901, 8.302, -7.848], [-7.868, 9.728, -7.883], [0.013, 4.174, -7.884], [-7.86, 4.162, -7.864], [-3.918, 4.152, -7.856], [-7.861, 5.606, -5.893], [-5.896, 6.948, -5.897], [-3.929, 5.605, -5.892], [-1.962, 6.944, -5.894], [0.001, 0.038, -5.901], [-9.827, 6.947, -5.898], [0.007, 5.603, -5.899], [-1.959, 1.388, -5.9], [-7.861, 4.171, -3.931], [-5.896, 8.293, -3.931], [-3.93, 4.171, -3.931], [-1.965, 8.293, -3.931], [-7.861, 9.732, -3.931], [-9.826, 8.293, -3.931], [0.0, 4.171, -3.931], [-1.965, 2.732, -3.931], [-7.861, 5.61, -1.965], [-5.896, 6.951, -1.965], [-3.93, 5.61, -1.965], [-1.965, 6.951, -1.965], [0.0, 0.049, -1.965], [-9.826, 6.951, -1.965], [0.0, 5.61, -1.965], [-1.965, 1.39, -1.965], [-7.861, 4.171, 0.0], [-5.896, 8.293, 0.0], [-3.93, 4.171, 0.0], [-1.965, 8.293, 0.0], [-7.861, 9.732, 0.0], [-9.826, 8.293, 0.0], [0.0, 4.171, 0.0], [-1.965, 2.732, 0.0], [-7.861, 5.61, 1.965], [-5.896, 6.951, 1.965], [-3.93, 5.61, 1.965], [-1.965, 6.951, 1.965], [0.0, 0.049, 1.965], [-9.826, 6.951, 1.965], [0.0, 5.61, 1.965], [-1.965, 1.39, 1.965], [-7.861, 4.171, 3.931], [-5.896, 8.293, 3.931], [-3.93, 4.171, 3.931], [-1.965, 8.293, 3.931], [-7.861, 9.732, 3.931], [-9.826, 8.293, 3.931], [0.0, 4.171, 3.931], [-1.965, 2.732, 3.931], [-7.867, 5.602, 5.896], [-5.904, 6.946, 5.895], [-3.937, 5.603, 5.893], [-1.969, 6.941, 5.891], [-0.004, 0.035, 5.904], [-9.832, 6.944, 5.896], [0.0, 5.6, 5.901], [-1.964, 1.384, 5.897], [-3.931, 4.149, 7.856], [-7.873, 4.158, 7.868], [0.002, 4.167, 7.882], [-7.878, 9.726, 7.887], [-5.913, 8.298, 7.848], [-1.975, 8.292, 7.842], [-9.834, 8.285, 7.856], [-1.957, 2.726, 7.858], [-3.94, 5.612, 9.785], [-7.878, 5.605, 9.82], [0.018, 5.635, 9.825], [-7.873, 11.16, 9.862], [-5.909, 6.925, 9.796], [-1.97, 6.928, 9.796], [-9.849, 6.927, 9.817], [-1.959, 1.404, 9.842], [-4.024, 4.251, 11.815], [-7.863, 4.181, 11.819], [-1.991, 8.165, 11.778], [-2.037, 2.728, 11.796], [-7.861, 9.694, 11.847], [-5.861, 8.122, 11.808], [-9.875, 8.16, 11.815], [-0.024, 4.266, 11.858], [0.554, 5.833, 13.781], [-10.673, 6.299, 13.813], [-4.131, 8.075, 13.819], [-3.886, 5.523, 13.838], [-5.976, 4.072, 13.836], [-3.607, 2.816, 13.857], [-1.529, 4.394, 13.876], [-8.304, 5.222, 13.897], [-6.215, 6.689, 13.867], [2.962, 4.838, 13.928], [-8.6, 7.733, 13.915], [-6.5, 9.267, 13.932], [-1.806, 6.975, 13.901], [-1.306, 1.762, 13.937], [0.848, 3.238, 13.963], [-4.488, 4.122, 15.878], [-4.71, 6.729, 15.88], [-0.28, 7.072, 15.885], [-9.19, 6.347, 15.906], [-4.995, 9.33, 15.907], [-2.651, 8.227, 15.887], [-6.812, 5.261, 15.898], [-2.394, 5.6, 15.895], [2.039, 5.954, 15.915], [-0.039, 4.496, 15.916], [-7.347, 10.454, 15.931], [-2.139, 3.03, 15.917], [-7.101, 7.841, 15.924], [0.222, 1.88, 15.928], [-9.456, 8.966, 15.947], [1.461, 4.602, 17.958], [-2.721, 1.64, 17.932], [-7.956, 9.051, 17.951], [-0.37, 0.52, 17.944], [-0.629, 3.121, 17.936], [-5.593, 7.935, 17.93], [-9.787, 4.973, 17.949], [-10.054, 7.559, 17.942], [-3.235, 6.838, 17.925], [-7.432, 3.868, 17.932], [-7.692, 6.453, 17.938], [-0.889, 5.725, 17.927], [-5.077, 2.752, 17.914], [-5.328, 5.354, 17.924], [-2.993, 4.241, 17.936], [2.974, 4.705, 19.967], [-1.22, 1.746, 19.954], [-6.457, 9.149, 19.969], [-10.654, 6.186, 19.967], [0.876, 3.223, 19.961], [-4.103, 8.045, 19.962], [-8.293, 5.073, 19.972], [-8.556, 7.665, 19.965], [-1.745, 6.944, 19.955], [-5.937, 3.97, 19.953], [-6.198, 6.56, 19.965], [0.61, 5.831, 19.962], [-3.581, 2.863, 19.952], [-3.843, 5.459, 19.964], [-1.484, 4.348, 19.95], [-7.313, 10.374, 21.991], [0.281, 1.852, 21.981], [-4.965, 9.25, 22.006], [-9.154, 6.289, 21.994], [-9.407, 8.889, 21.984], [-2.616, 8.153, 21.99], [-6.794, 5.183, 21.996], [-7.068, 7.774, 22.0], [-0.247, 7.054, 21.982], [-4.449, 4.069, 21.986], [-4.707, 6.668, 21.998], [2.122, 5.934, 21.973], [-2.075, 2.969, 21.967], [-2.338, 5.567, 21.978], [0.017, 4.451, 21.97]]}, "structure_relaxed_in_r2scan": {"lattice_angstrom": [[3.93, 5.561, 0.0], [-11.791, 5.561, 0.0], [-2.394, 0.97, 39.906]], "species": ["Cu", "Cu", "Cu", "Cu", "Cu", "Cu", "Cu", "Cu", "Cu", "Cu", "Cu", "Cu", "Cu", "Cu", "Cu", "Cu", "Cu", "Cu", "Cu", "Cu", "Cu", "Cu", "Cu", "Cu", "Cu", "Cu", "Cu", "Cu", "Cu", "Cu", "Ga", "As", "Ga", "As", "Ga", "As", "Ga", "As", "P", "P", "P", "P", "Ga", "Ga", "Ga", "Ga", "Ga", "Ga", "Ga", "Ga", "As", "As", "As", "As", "Ga", "P", "Ga", "P", "Ga", "P", "Ga", "P", "As", "Ga", "As", "Ga", "As", "Ga", "As", "Ga", "Ga", "P", "Ga", "P", "Ga", "P", "Ga", "P", "As", "Ga", "As", "Ga", "As", "Ga", "As", "Ga", "Ga", "P", "Ga", "P", "Ga", "P", "Ga", "P", "As", "Ga", "As", "Ga", "As", "Ga", "As", "Ga", "Ga", "P", "Ga", "P", "Ga", "P", "Ga", "P", "As", "As", "As", "As", "Ga", "Ga", "Ga", "Ga", "Ga", "Ga", "Ga", "Ga", "P", "P", "P", "P", "As", "As", "Ga", "Ga", "As", "Ga", "Ga", "As", "Cu", "Cu", "Cu", "Cu", "Cu", "Cu", "Cu", "Cu", "Cu", "Cu", "Cu", "Cu", "Cu", "Cu", "Cu", "Cu", "Cu", "Cu", "Cu", "Cu", "Cu", "Cu", "Cu", "Cu", "Cu", "Cu", "Cu", "Cu", "Cu", "Cu", "Cu", "Cu", "Cu", "Cu", "Cu", "Cu", "Cu", "Cu", "Cu", "Cu", "Cu", "Cu", "Cu", "Cu", "Cu", "Cu", "Cu", "Cu", "Cu", "Cu", "Cu", "Cu", "Cu", "Cu", "Cu", "Cu", "Cu", "Cu", "Cu", "Cu", "Cu", "Cu", "Cu", "Cu", "Cu", "Cu", "Cu", "Cu", "Cu", "Cu", "Cu", "Cu", "Cu", "Cu", "Cu"], "cartesian_positions_angstrom": [[-0.592, 3.229, -15.933], [-7.913, 9.17, -15.925], [-0.297, 0.645, -15.92], [-10.009, 7.678, -15.914], [-7.637, 6.569, -15.902], [-5.546, 8.066, -15.878], [-0.852, 5.806, -15.884], [-5.043, 2.855, -15.884], [-9.737, 5.1, -15.897], [-2.717, 1.713, -15.882], [1.527, 4.722, -15.897], [-3.23, 6.912, -15.862], [-5.307, 5.44, -15.877], [-7.391, 3.958, -15.869], [-2.95, 4.325, -15.867], [0.91, 3.302, -13.959], [-1.228, 1.809, -13.938], [-1.736, 7.012, -13.894], [-6.428, 9.335, -13.915], [-8.518, 7.786, -13.906], [3.046, 4.898, -13.913], [-6.144, 6.727, -13.855], [-8.226, 5.27, -13.877], [-1.471, 4.453, -13.874], [-3.553, 2.858, -13.854], [-5.907, 4.119, -13.845], [-10.586, 6.372, -13.802], [-3.814, 5.576, -13.804], [-4.061, 8.118, -13.793], [0.633, 5.894, -13.751], [-9.871, 8.116, -11.839], [-0.002, 4.271, -11.864], [-5.847, 8.13, -11.816], [-7.859, 9.674, -11.836], [-2.027, 2.722, -11.818], [-4.02, 4.261, -11.816], [-2.01, 8.185, -11.788], [-7.864, 4.211, -11.8], [-1.953, 1.415, -9.836], [-9.852, 6.93, -9.803], [-1.968, 6.94, -9.794], [-5.902, 6.943, -9.787], [-7.875, 11.16, -9.871], [0.02, 5.651, -9.842], [-7.871, 5.631, -9.808], [-3.938, 5.63, -9.792], [-1.951, 2.734, -7.864], [-9.837, 8.291, -7.857], [-1.969, 8.297, -7.85], [-5.909, 8.308, -7.85], [-7.877, 9.734, -7.885], [0.005, 4.183, -7.886], [-7.866, 4.169, -7.862], [-3.926, 4.157, -7.861], [-7.865, 5.608, -5.898], [-5.898, 6.952, -5.894], [-3.932, 5.605, -5.9], [-1.965, 6.949, -5.892], [-0.006, 0.04, -5.907], [-9.832, 6.949, -5.894], [0.002, 5.605, -5.906], [-1.963, 1.392, -5.897], [-7.861, 4.171, -3.931], [-5.896, 8.293, -3.931], [-3.93, 4.171, -3.931], [-1.965, 8.293, -3.931], [-7.861, 9.732, -3.931], [-9.826, 8.293, -3.931], [0.0, 4.171, -3.931], [-1.965, 2.732, -3.931], [-7.861, 5.61, -1.965], [-5.896, 6.951, -1.965], [-3.93, 5.61, -1.965], [-1.965, 6.951, -1.965], [0.0, 0.049, -1.965], [-9.826, 6.951, -1.965], [0.0, 5.61, -1.965], [-1.965, 1.39, -1.965], [-7.861, 4.171, 0.0], [-5.896, 8.293, 0.0], [-3.93, 4.171, 0.0], [-1.965, 8.293, 0.0], [-7.861, 9.732, 0.0], [-9.826, 8.293, 0.0], [0.0, 4.171, 0.0], [-1.965, 2.732, 0.0], [-7.861, 5.61, 1.965], [-5.896, 6.951, 1.965], [-3.93, 5.61, 1.965], [-1.965, 6.951, 1.965], [0.0, 0.049, 1.965], [-9.826, 6.951, 1.965], [0.0, 5.61, 1.965], [-1.965, 1.39, 1.965], [-7.861, 4.171, 3.931], [-5.896, 8.293, 3.931], [-3.93, 4.171, 3.931], [-1.965, 8.293, 3.931], [-7.861, 9.732, 3.931], [-9.826, 8.293, 3.931], [0.0, 4.171, 3.931], [-1.965, 2.732, 3.931], [-7.864, 5.604, 5.901], [-5.898, 6.95, 5.894], [-3.932, 5.604, 5.9], [-1.964, 6.947, 5.892], [-0.005, 0.037, 5.909], [-9.831, 6.946, 5.893], [0.003, 5.602, 5.908], [-1.962, 1.39, 5.897], [-3.926, 4.154, 7.861], [-7.865, 4.165, 7.868], [0.009, 4.176, 7.888], [-7.875, 9.732, 7.89], [-5.909, 8.303, 7.851], [-1.969, 8.294, 7.848], [-9.832, 8.285, 7.858], [-1.95, 2.73, 7.865], [-3.939, 5.624, 9.795], [-7.866, 5.616, 9.823], [0.025, 5.644, 9.842], [-7.865, 11.158, 9.877], [-5.902, 6.935, 9.787], [-1.964, 6.928, 9.787], [-9.841, 6.925, 9.803], [-1.947, 1.406, 9.835], [-4.0, 4.242, 11.812], [-7.84, 4.176, 11.81], [-1.975, 8.146, 11.794], [-2.014, 2.699, 11.823], [-7.849, 9.673, 11.848], [-5.841, 8.105, 11.827], [-9.868, 8.114, 11.838], [0.001, 4.262, 11.867], [0.557, 5.829, 13.768], [-10.663, 6.292, 13.793], [-4.122, 8.064, 13.813], [-3.886, 5.526, 13.814], [-5.971, 4.07, 13.839], [-3.613, 2.804, 13.855], [-1.537, 4.391, 13.866], [-8.302, 5.22, 13.874], [-6.214, 6.671, 13.854], [2.964, 4.838, 13.914], [-8.588, 7.719, 13.916], [-6.485, 9.271, 13.93], [-1.806, 6.958, 13.898], [-1.303, 1.75, 13.944], [0.851, 3.23, 13.961], [-4.478, 4.134, 15.86], [-4.71, 6.734, 15.87], [-0.282, 7.076, 15.882], [-9.18, 6.348, 15.898], [-4.985, 9.342, 15.896], [-2.646, 8.233, 15.883], [-6.806, 5.263, 15.885], [-2.385, 5.603, 15.89], [2.055, 5.958, 15.914], [-0.034, 4.504, 15.891], [-7.342, 10.46, 15.911], [-2.138, 3.034, 15.915], [-7.097, 7.851, 15.915], [0.223, 1.89, 15.924], [-9.449, 8.971, 15.941], [1.451, 4.608, 17.954], [-2.72, 1.641, 17.924], [-7.958, 9.057, 17.943], [-0.371, 0.524, 17.94], [-0.631, 3.128, 17.923], [-5.587, 7.942, 17.92], [-9.795, 4.983, 17.943], [-10.05, 7.563, 17.935], [-3.234, 6.841, 17.913], [-7.439, 3.875, 17.929], [-7.691, 6.457, 17.93], [-0.897, 5.732, 17.923], [-5.075, 2.761, 17.899], [-5.337, 5.364, 17.919], [-3.004, 4.246, 17.934], [2.96, 4.713, 19.962], [-1.23, 1.759, 19.944], [-6.463, 9.154, 19.961], [-10.667, 6.198, 19.971], [0.87, 3.224, 19.955], [-4.108, 8.05, 19.962], [-8.306, 5.077, 19.966], [-8.562, 7.675, 19.962], [-1.757, 6.96, 19.941], [-5.949, 3.976, 19.947], [-6.21, 6.575, 19.962], [0.595, 5.843, 19.964], [-3.589, 2.864, 19.951], [-3.856, 5.467, 19.961], [-1.5, 4.356, 19.944], [-7.33, 10.383, 21.989], [0.26, 1.862, 21.984], [-4.984, 9.26, 22.001], [-9.182, 6.301, 21.992], [-9.424, 8.901, 21.982], [-2.636, 8.161, 21.994], [-6.818, 5.194, 21.987], [-7.087, 7.785, 22.005], [-0.274, 7.063, 21.987], [-4.467, 4.078, 21.982], [-4.735, 6.679, 22.002], [2.097, 5.95, 21.967], [-2.096, 2.981, 21.967], [-2.361, 5.582, 21.967], [0.001, 4.46, 21.969]]}}, {"contact_face": "(111)", "contact_strains_percent": [2.1, -3.4], "area_angstrom2": 87.4, "formula": "As28Cu112Ga52P24", "electron_barrier_eV": 1.08, "hole_barrier_eV": 0.73, "interface_energy_J_per_m2": 1.08, "k_mesh": [4, 2, 1], "largest_force_eV_per_angstrom": 0.031, "relaxation_settled": true, "thickest_mixed_layer_angstrom": 0.0, "contact_atoms": 112, "contact_atoms_over_3.6_angstrom_from_the_semiconductors": 80, "structure_from_the_learned_potential": {"lattice_angstrom": [[3.93, 5.561, 0.0], [-11.791, 5.561, 0.0], [3.206, -3.76, 40.303]], "species": ["Cu", "Cu", "Cu", "Cu", "Cu", "Cu", "Cu", "Cu", "Cu", "Cu", "Cu", "Cu", "Cu", "Cu", "Cu", "Cu", "Cu", "Cu", "Cu", "Cu", "Cu", "Cu", "Cu", "Cu", "Cu", "Cu", "Cu", "Cu", "Cu", "Cu", "Cu", "Cu", "Ga", "As", "Ga", "Ga", "As", "As", "Ga", "As", "P", "P", "P", "P", "Ga", "Ga", "Ga", "Ga", "Ga", "Ga", "Ga", "Ga", "As", "As", "As", "As", "Ga", "P", "Ga", "P", "Ga", "P", "Ga", "P", "As", "Ga", "As", "Ga", "As", "Ga", "As", "Ga", "Ga", "P", "Ga", "P", "Ga", "P", "Ga", "P", "As", "Ga", "As", "Ga", "As", "Ga", "As", "Ga", "Ga", "P", "Ga", "P", "Ga", "P", "Ga", "P", "As", "Ga", "As", "Ga", "As", "Ga", "As", "Ga", "Ga", "P", "Ga", "P", "Ga", "P", "Ga", "P", "As", "As", "As", "As", "Ga", "Ga", "Ga", "Ga", "Ga", "Ga", "Ga", "Ga", "P", "P", "P", "P", "As", "Ga", "As", "Ga", "As", "Ga", "As", "Ga", "Cu", "Cu", "Cu", "Cu", "Cu", "Cu", "Cu", "Cu", "Cu", "Cu", "Cu", "Cu", "Cu", "Cu", "Cu", "Cu", "Cu", "Cu", "Cu", "Cu", "Cu", "Cu", "Cu", "Cu", "Cu", "Cu", "Cu", "Cu", "Cu", "Cu", "Cu", "Cu", "Cu", "Cu", "Cu", "Cu", "Cu", "Cu", "Cu", "Cu", "Cu", "Cu", "Cu", "Cu", "Cu", "Cu", "Cu", "Cu", "Cu", "Cu", "Cu", "Cu", "Cu", "Cu", "Cu", "Cu", "Cu", "Cu", "Cu", "Cu", "Cu", "Cu", "Cu", "Cu", "Cu", "Cu", "Cu", "Cu", "Cu", "Cu", "Cu", "Cu", "Cu", "Cu", "Cu", "Cu", "Cu", "Cu", "Cu", "Cu"], "cartesian_positions_angstrom": [[-5.883, 9.103, -16.061], [-8.333, 8.418, -16.039], [-1.721, 8.061, -16.034], [-6.678, 6.637, -16.046], [-4.174, 7.33, -16.029], [0.98, 2.176, -16.0], [-3.182, 3.206, -16.01], [-7.368, 4.218, -16.045], [0.002, 6.351, -15.978], [1.753, 4.639, -15.981], [-0.732, 3.913, -15.973], [-9.099, 5.982, -16.01], [-1.441, 1.465, -15.951], [-4.933, 4.946, -15.979], [-7.582, 10.875, -15.971], [-2.455, 5.628, -15.955], [-5.626, 7.581, -14.066], [2.038, 3.199, -14.022], [-4.658, 3.451, -14.01], [-7.246, 9.421, -14.018], [-8.792, 4.557, -14.012], [-3.196, 8.3, -13.979], [0.303, 4.963, -13.956], [-2.848, 1.745, -13.93], [-0.438, 2.469, -13.881], [-1.445, 6.654, -13.873], [-8.064, 6.998, -13.888], [-2.162, 4.213, -13.882], [-10.456, 6.364, -13.838], [-6.401, 5.224, -13.884], [-3.912, 5.884, -13.804], [2.839, 5.61, -13.758], [-1.874, 8.213, -11.856], [-3.834, 4.281, -11.853], [-5.948, 8.397, -11.832], [-1.939, 2.607, -11.775], [-7.773, 4.241, -11.848], [0.05, 4.09, -11.799], [-9.854, 7.998, -11.743], [-8.051, 9.775, -11.798], [-5.889, 7.03, -9.87], [-1.918, 6.974, -9.847], [-1.99, 1.372, -9.787], [-9.825, 6.852, -9.739], [-3.92, 5.704, -9.857], [-0.002, 5.581, -9.833], [-7.8, 5.624, -9.82], [-7.901, 11.157, -9.784], [-1.932, 8.306, -7.862], [-5.882, 8.31, -7.859], [-9.833, 8.275, -7.827], [-1.982, 2.751, -7.848], [-3.925, 4.215, -7.901], [-0.0, 4.153, -7.861], [-7.83, 4.165, -7.871], [-7.872, 9.704, -7.844], [-7.848, 5.604, -5.896], [-5.889, 6.955, -5.901], [-3.925, 5.612, -5.898], [-1.956, 6.953, -5.903], [-0.009, 0.043, -5.89], [-9.827, 6.93, -5.881], [0.0, 5.603, -5.895], [-1.972, 1.391, -5.896], [-7.861, 4.171, -3.931], [-5.896, 8.293, -3.931], [-3.93, 4.171, -3.931], [-1.965, 8.293, -3.931], [-7.861, 9.732, -3.931], [-9.826, 8.293, -3.931], [0.0, 4.171, -3.931], [-1.965, 2.732, -3.931], [-7.861, 5.61, -1.965], [-5.896, 6.951, -1.965], [-3.93, 5.61, -1.965], [-1.965, 6.951, -1.965], [0.0, 0.049, -1.965], [-9.826, 6.951, -1.965], [0.0, 5.61, -1.965], [-1.965, 1.39, -1.965], [-7.861, 4.171, 0.0], [-5.896, 8.293, 0.0], [-3.93, 4.171, 0.0], [-1.965, 8.293, 0.0], [-7.861, 9.732, 0.0], [-9.826, 8.293, 0.0], [0.0, 4.171, 0.0], [-1.965, 2.732, 0.0], [-7.861, 5.61, 1.965], [-5.896, 6.951, 1.965], [-3.93, 5.61, 1.965], [-1.965, 6.951, 1.965], [0.0, 0.049, 1.965], [-9.826, 6.951, 1.965], [0.0, 5.61, 1.965], [-1.965, 1.39, 1.965], [-7.861, 4.171, 3.931], [-5.896, 8.293, 3.931], [-3.93, 4.171, 3.931], [-1.965, 8.293, 3.931], [-7.861, 9.732, 3.931], [-9.826, 8.293, 3.931], [0.0, 4.171, 3.931], [-1.965, 2.732, 3.931], [-7.855, 5.6, 5.898], [-5.896, 6.952, 5.897], [-3.932, 5.608, 5.9], [-1.962, 6.948, 5.899], [-0.016, 0.041, 5.892], [-9.833, 6.929, 5.88], [-0.006, 5.599, 5.898], [-1.979, 1.388, 5.895], [-7.883, 9.703, 7.847], [-7.842, 4.159, 7.872], [-0.013, 4.146, 7.865], [-3.939, 4.208, 7.899], [-9.844, 8.273, 7.828], [-1.994, 2.744, 7.849], [-5.895, 8.306, 7.854], [-1.944, 8.299, 7.857], [-7.912, 11.156, 9.787], [-7.819, 5.621, 9.817], [-0.017, 5.565, 9.842], [-3.942, 5.694, 9.854], [-9.839, 6.853, 9.745], [-2.008, 1.361, 9.787], [-1.937, 6.957, 9.836], [-5.907, 7.024, 9.863], [-8.065, 9.782, 11.805], [-9.853, 7.99, 11.759], [0.034, 4.068, 11.804], [-1.955, 2.586, 11.78], [-7.795, 4.233, 11.845], [-5.974, 8.396, 11.82], [-3.856, 4.261, 11.841], [-1.892, 8.198, 11.837], [2.79, 5.578, 13.779], [-3.959, 5.853, 13.79], [-6.43, 5.21, 13.87], [-10.489, 6.34, 13.846], [-8.097, 6.987, 13.885], [-2.208, 4.188, 13.88], [-1.488, 6.62, 13.861], [-0.485, 2.445, 13.902], [-3.238, 8.279, 13.94], [0.26, 4.931, 13.964], [-2.886, 1.72, 13.932], [-8.821, 4.545, 14.01], [-4.697, 3.425, 13.992], [-7.283, 9.412, 14.035], [1.993, 3.178, 14.047], [-5.66, 7.574, 14.046], [-0.169, 1.001, 15.946], [-2.932, 6.866, 15.944], [-1.184, 5.164, 15.969], [-5.346, 6.153, 15.989], [1.316, 5.848, 15.972], [-3.626, 4.442, 15.984], [-6.099, 3.755, 16.005], [-9.503, 7.256, 16.02], [-7.777, 5.532, 16.033], [-1.894, 2.741, 15.99], [-6.293, 10.411, 16.035], [-0.43, 7.56, 15.982], [-8.762, 9.714, 16.044], [0.547, 3.436, 16.031], [-4.61, 8.64, 16.041], [-7.066, 7.951, 16.051], [0.852, 1.993, 18.073], [-7.734, 10.702, 18.086], [-8.478, 8.26, 18.108], [-0.875, 3.73, 18.075], [-1.602, 1.296, 18.046], [1.593, 4.43, 18.091], [-3.334, 3.02, 18.053], [-0.134, 6.149, 18.048], [-5.051, 4.756, 18.074], [-1.869, 7.878, 18.04], [-2.602, 5.459, 18.044], [-6.75, 6.519, 18.097], [-7.498, 4.084, 18.097], [-4.316, 7.197, 18.067], [-9.206, 5.834, 18.108], [-6.02, 8.958, 18.112], [-0.577, 2.297, 20.144], [2.626, 5.436, 20.151], [1.884, 2.997, 20.16], [-2.306, 4.027, 20.125], [-3.036, 1.596, 20.124], [0.162, 4.728, 20.14], [-4.763, 3.328, 20.126], [-1.566, 6.456, 20.117], [-6.464, 5.087, 20.167], [-3.278, 8.207, 20.141], [-4.019, 5.77, 20.137], [-8.176, 6.833, 20.183], [-8.914, 4.399, 20.18], [-5.724, 7.523, 20.17], [-10.639, 6.133, 20.174], [-7.443, 9.266, 20.171], [-2.013, 2.596, 22.209], [1.195, 5.736, 22.205], [0.46, 3.293, 22.223], [-3.725, 4.334, 22.193], [-0.546, 7.455, 22.19], [-1.267, 5.022, 22.192], [-6.178, 3.651, 22.225], [-2.986, 6.778, 22.198], [-7.881, 5.41, 22.254], [-4.692, 8.525, 22.244], [-5.427, 6.098, 22.236], [-9.61, 7.136, 22.252], [-6.407, 10.264, 22.253], [-7.144, 7.845, 22.253], [-0.281, 0.88, 22.244], [-8.872, 9.566, 22.226]]}, "structure_relaxed_in_r2scan": {"lattice_angstrom": [[3.93, 5.561, 0.0], [-11.791, 5.561, 0.0], [3.162, -3.8, 40.292]], "species": ["Cu", "Cu", "Cu", "Cu", "Cu", "Cu", "Cu", "Cu", "Cu", "Cu", "Cu", "Cu", "Cu", "Cu", "Cu", "Cu", "Cu", "Cu", "Cu", "Cu", "Cu", "Cu", "Cu", "Cu", "Cu", "Cu", "Cu", "Cu", "Cu", "Cu", "Cu", "Cu", "Ga", "As", "Ga", "Ga", "As", "As", "Ga", "As", "P", "P", "P", "P", "Ga", "Ga", "Ga", "Ga", "Ga", "Ga", "Ga", "Ga", "As", "As", "As", "As", "Ga", "P", "Ga", "P", "Ga", "P", "Ga", "P", "As", "Ga", "As", "Ga", "As", "Ga", "As", "Ga", "Ga", "P", "Ga", "P", "Ga", "P", "Ga", "P", "As", "Ga", "As", "Ga", "As", "Ga", "As", "Ga", "Ga", "P", "Ga", "P", "Ga", "P", "Ga", "P", "As", "Ga", "As", "Ga", "As", "Ga", "As", "Ga", "Ga", "P", "Ga", "P", "Ga", "P", "Ga", "P", "As", "As", "As", "As", "Ga", "Ga", "Ga", "Ga", "Ga", "Ga", "Ga", "Ga", "P", "P", "P", "P", "As", "Ga", "As", "Ga", "As", "Ga", "As", "Ga", "Cu", "Cu", "Cu", "Cu", "Cu", "Cu", "Cu", "Cu", "Cu", "Cu", "Cu", "Cu", "Cu", "Cu", "Cu", "Cu", "Cu", "Cu", "Cu", "Cu", "Cu", "Cu", "Cu", "Cu", "Cu", "Cu", "Cu", "Cu", "Cu", "Cu", "Cu", "Cu", "Cu", "Cu", "Cu", "Cu", "Cu", "Cu", "Cu", "Cu", "Cu", "Cu", "Cu", "Cu", "Cu", "Cu", "Cu", "Cu", "Cu", "Cu", "Cu", "Cu", "Cu", "Cu", "Cu", "Cu", "Cu", "Cu", "Cu", "Cu", "Cu", "Cu", "Cu", "Cu", "Cu", "Cu", "Cu", "Cu", "Cu", "Cu", "Cu", "Cu", "Cu", "Cu", "Cu", "Cu", "Cu", "Cu", "Cu", "Cu"], "cartesian_positions_angstrom": [[-5.879, 9.116, -16.056], [-8.324, 8.423, -16.043], [-1.722, 8.063, -16.026], [-6.674, 6.643, -16.049], [-4.175, 7.335, -16.034], [0.982, 2.187, -15.999], [-3.179, 3.212, -15.991], [-7.362, 4.225, -16.02], [0.003, 6.357, -15.97], [1.763, 4.647, -15.97], [-0.721, 3.926, -15.96], [-9.09, 5.995, -15.996], [-1.432, 1.481, -15.939], [-4.935, 4.95, -15.964], [-7.577, 10.884, -15.962], [-2.449, 5.629, -15.956], [-5.633, 7.574, -14.065], [2.036, 3.19, -14.038], [-4.673, 3.439, -14.0], [-7.253, 9.424, -14.014], [-8.795, 4.558, -14.0], [-3.216, 8.277, -13.98], [0.302, 4.96, -13.939], [-2.859, 1.738, -13.92], [-0.432, 2.457, -13.871], [-1.46, 6.639, -13.86], [-8.063, 7.004, -13.869], [-2.155, 4.21, -13.887], [-10.455, 6.357, -13.821], [-6.407, 5.226, -13.873], [-3.921, 5.87, -13.798], [2.834, 5.608, -13.751], [-1.882, 8.197, -11.86], [-3.829, 4.276, -11.861], [-5.955, 8.378, -11.841], [-1.943, 2.593, -11.776], [-7.774, 4.221, -11.839], [0.036, 4.089, -11.781], [-9.866, 7.987, -11.772], [-8.058, 9.769, -11.792], [-5.894, 7.02, -9.858], [-1.922, 6.974, -9.825], [-1.991, 1.368, -9.769], [-9.832, 6.853, -9.738], [-3.921, 5.705, -9.861], [-0.009, 5.588, -9.828], [-7.809, 5.625, -9.83], [-7.902, 11.156, -9.786], [-1.936, 8.308, -7.86], [-5.884, 8.306, -7.865], [-9.837, 8.267, -7.834], [-1.987, 2.748, -7.848], [-3.926, 4.218, -7.902], [-0.002, 4.152, -7.863], [-7.834, 4.17, -7.874], [-7.875, 9.702, -7.847], [-7.85, 5.604, -5.903], [-5.889, 6.958, -5.899], [-3.926, 5.614, -5.904], [-1.954, 6.956, -5.899], [-0.012, 0.041, -5.897], [-9.828, 6.932, -5.878], [-0.001, 5.6, -5.901], [-1.974, 1.393, -5.893], [-7.861, 4.171, -3.931], [-5.896, 8.293, -3.931], [-3.93, 4.171, -3.931], [-1.965, 8.293, -3.931], [-7.861, 9.732, -3.931], [-9.826, 8.293, -3.931], [0.0, 4.171, -3.931], [-1.965, 2.732, -3.931], [-7.861, 5.61, -1.965], [-5.896, 6.951, -1.965], [-3.93, 5.61, -1.965], [-1.965, 6.951, -1.965], [0.0, 0.049, -1.965], [-9.826, 6.951, -1.965], [0.0, 5.61, -1.965], [-1.965, 1.39, -1.965], [-7.861, 4.171, 0.0], [-5.896, 8.293, 0.0], [-3.93, 4.171, 0.0], [-1.965, 8.293, 0.0], [-7.861, 9.732, 0.0], [-9.826, 8.293, 0.0], [0.0, 4.171, 0.0], [-1.965, 2.732, 0.0], [-7.861, 5.61, 1.965], [-5.896, 6.951, 1.965], [-3.93, 5.61, 1.965], [-1.965, 6.951, 1.965], [0.0, 0.049, 1.965], [-9.826, 6.951, 1.965], [0.0, 5.61, 1.965], [-1.965, 1.39, 1.965], [-7.861, 4.171, 3.931], [-5.896, 8.293, 3.931], [-3.93, 4.171, 3.931], [-1.965, 8.293, 3.931], [-7.861, 9.732, 3.931], [-9.826, 8.293, 3.931], [0.0, 4.171, 3.931], [-1.965, 2.732, 3.931], [-7.851, 5.607, 5.901], [-5.889, 6.962, 5.9], [-3.928, 5.615, 5.902], [-1.956, 6.956, 5.898], [-0.012, 0.044, 5.897], [-9.828, 6.936, 5.881], [-0.002, 5.601, 5.902], [-1.975, 1.394, 5.894], [-7.877, 9.713, 7.85], [-7.834, 4.176, 7.874], [-0.006, 4.153, 7.866], [-3.932, 4.221, 7.899], [-9.837, 8.275, 7.836], [-1.992, 2.75, 7.85], [-5.886, 8.316, 7.863], [-1.939, 8.309, 7.857], [-7.906, 11.171, 9.788], [-7.814, 5.645, 9.819], [-0.011, 5.585, 9.834], [-3.938, 5.712, 9.854], [-9.836, 6.87, 9.744], [-1.999, 1.376, 9.777], [-1.93, 6.969, 9.819], [-5.9, 7.041, 9.86], [-8.065, 9.8, 11.798], [-9.85, 7.999, 11.789], [0.03, 4.087, 11.794], [-1.962, 2.602, 11.787], [-7.774, 4.252, 11.836], [-5.959, 8.416, 11.838], [-3.847, 4.286, 11.848], [-1.89, 8.203, 11.84], [2.816, 5.586, 13.776], [-3.947, 5.858, 13.79], [-6.412, 5.214, 13.86], [-10.472, 6.349, 13.833], [-8.079, 6.996, 13.874], [-2.186, 4.2, 13.891], [-1.479, 6.622, 13.843], [-0.459, 2.457, 13.892], [-3.235, 8.272, 13.94], [0.28, 4.944, 13.958], [-2.87, 1.723, 13.93], [-8.802, 4.555, 14.002], [-4.685, 3.425, 13.983], [-7.269, 9.427, 14.033], [2.01, 3.176, 14.076], [-5.648, 7.58, 14.048], [-0.157, 1.014, 15.951], [-2.927, 6.871, 15.95], [-1.174, 5.175, 15.962], [-5.338, 6.161, 15.989], [1.323, 5.857, 15.978], [-3.62, 4.44, 15.962], [-6.095, 3.763, 15.995], [-9.491, 7.256, 16.026], [-7.773, 5.537, 16.021], [-1.887, 2.746, 15.985], [-6.282, 10.418, 16.032], [-0.425, 7.562, 15.98], [-8.752, 9.728, 16.042], [0.559, 3.442, 16.027], [-4.602, 8.649, 16.047], [-7.065, 7.954, 16.046], [0.856, 1.999, 18.082], [-7.736, 10.708, 18.088], [-8.478, 8.268, 18.103], [-0.874, 3.732, 18.057], [-1.605, 1.3, 18.052], [1.589, 4.435, 18.097], [-3.336, 3.018, 18.052], [-0.144, 6.146, 18.05], [-5.049, 4.758, 18.072], [-1.871, 7.881, 18.041], [-2.607, 5.458, 18.034], [-6.752, 6.521, 18.088], [-7.498, 4.086, 18.092], [-4.327, 7.197, 18.068], [-9.207, 5.834, 18.118], [-6.026, 8.959, 18.11], [-0.585, 2.292, 20.138], [2.615, 5.43, 20.15], [1.88, 2.995, 20.163], [-2.315, 4.02, 20.113], [-3.053, 1.584, 20.122], [0.145, 4.715, 20.141], [-4.773, 3.32, 20.129], [-1.577, 6.448, 20.115], [-6.473, 5.079, 20.157], [-3.295, 8.199, 20.131], [-4.027, 5.764, 20.131], [-8.178, 6.834, 20.175], [-8.927, 4.389, 20.18], [-5.735, 7.517, 20.174], [-10.646, 6.128, 20.18], [-7.454, 9.263, 20.174], [-2.036, 2.574, 22.196], [1.17, 5.714, 22.201], [0.44, 3.273, 22.221], [-3.742, 4.318, 22.183], [-0.571, 7.432, 22.192], [-1.287, 5.004, 22.197], [-6.202, 3.631, 22.215], [-3.008, 6.763, 22.192], [-7.9, 5.394, 22.24], [-4.714, 8.504, 22.245], [-5.446, 6.079, 22.226], [-9.625, 7.122, 22.241], [-6.428, 10.251, 22.259], [-7.163, 7.829, 22.262], [-0.306, 0.861, 22.24], [-8.888, 9.551, 22.23]]}}, {"contact_face": "(111)", "contact_strains_percent": [3.6, 1.6], "area_angstrom2": 87.4, "formula": "As28Cu107Ga52P24", "electron_barrier_eV": 0.92, "hole_barrier_eV": 0.89, "interface_energy_J_per_m2": 1.11, "k_mesh": [4, 2, 1], "largest_force_eV_per_angstrom": 0.03, "relaxation_settled": true, "thickest_mixed_layer_angstrom": 0.0, "contact_atoms": 107, "contact_atoms_over_3.6_angstrom_from_the_semiconductors": 75, "structure_from_the_learned_potential": {"lattice_angstrom": [[-7.861, 0.0, 0.0], [-3.93, -11.122, 0.0], [2.644, -2.081, 40.067]], "species": ["Cu", "Cu", "Cu", "Cu", "Cu", "Cu", "Cu", "Cu", "Cu", "Cu", "Cu", "Cu", "Cu", "Cu", "Cu", "Cu", "Cu", "Cu", "Cu", "Cu", "Cu", "Cu", "Cu", "Cu", "Cu", "Cu", "Cu", "Cu", "Cu", "Cu", "Cu", "Ga", "Ga", "As", "As", "Ga", "As", "Ga", "As", "P", "P", "P", "Ga", "P", "Ga", "Ga", "Ga", "Ga", "Ga", "Ga", "Ga", "As", "As", "As", "As", "Ga", "P", "Ga", "P", "Ga", "P", "Ga", "P", "As", "Ga", "As", "Ga", "As", "Ga", "As", "Ga", "Ga", "P", "Ga", "P", "Ga", "P", "Ga", "P", "As", "Ga", "As", "Ga", "As", "Ga", "As", "Ga", "Ga", "P", "Ga", "P", "Ga", "P", "Ga", "P", "As", "Ga", "As", "Ga", "As", "Ga", "As", "Ga", "Ga", "P", "Ga", "P", "Ga", "P", "Ga", "P", "As", "As", "As", "As", "Ga", "Ga", "Ga", "Ga", "Ga", "Ga", "Ga", "P", "P", "Ga", "P", "P", "As", "Ga", "As", "Ga", "As", "Ga", "As", "Ga", "Cu", "Cu", "Cu", "Cu", "Cu", "Cu", "Cu", "Cu", "Cu", "Cu", "Cu", "Cu", "Cu", "Cu", "Cu", "Cu", "Cu", "Cu", "Cu", "Cu", "Cu", "Cu", "Cu", "Cu", "Cu", "Cu", "Cu", "Cu", "Cu", "Cu", "Cu", "Cu", "Cu", "Cu", "Cu", "Cu", "Cu", "Cu", "Cu", "Cu", "Cu", "Cu", "Cu", "Cu", "Cu", "Cu", "Cu", "Cu", "Cu", "Cu", "Cu", "Cu", "Cu", "Cu", "Cu", "Cu", "Cu", "Cu", "Cu", "Cu", "Cu", "Cu", "Cu", "Cu", "Cu", "Cu", "Cu", "Cu", "Cu", "Cu", "Cu", "Cu", "Cu", "Cu", "Cu", "Cu"], "cartesian_positions_angstrom": [[-8.144, -7.627, -16.022], [-1.616, -0.922, -16.018], [-2.933, -3.176, -16.017], [-8.142, -3.184, -16.011], [-4.237, -0.947, -16.013], [-9.462, -5.422, -15.995], [-5.533, -3.161, -15.997], [-2.908, -7.619, -15.978], [-4.219, -5.39, -15.98], [-6.834, -0.937, -15.988], [-5.507, -7.612, -15.958], [-6.822, -5.414, -15.96], [-6.873, -9.87, -15.934], [-9.465, -9.91, -15.933], [-4.2, -9.865, -15.912], [-9.41, -8.421, -14.051], [-1.627, -3.873, -14.043], [-8.202, -1.626, -14.067], [-2.893, -1.653, -14.05], [-6.866, -8.334, -13.994], [-8.144, -6.087, -13.98], [-6.815, -3.894, -13.958], [-5.548, -1.654, -13.975], [-2.912, -6.072, -13.947], [-4.272, -3.876, -13.936], [-4.167, -8.38, -13.898], [-5.552, -10.481, -13.862], [-5.495, -6.094, -13.881], [-8.148, -10.636, -13.812], [-10.777, -10.576, -13.687], [-9.393, -5.192, -11.999], [-5.751, -8.653, -11.874], [-1.841, -2.653, -11.899], [-7.93, -7.229, -11.875], [-3.947, -1.253, -11.895], [-5.839, -2.951, -11.839], [-3.958, -6.808, -11.86], [-10.056, -8.651, -11.778], [-7.656, -1.209, -11.799], [-1.941, -4.126, -9.904], [-5.901, -4.18, -9.837], [-5.874, -9.739, -9.793], [-7.827, -5.565, -9.898], [-9.855, -9.75, -9.731], [-3.932, 0.089, -9.841], [-3.927, -5.458, -9.806], [-7.862, 0.049, -9.732], [-5.89, -2.846, -7.858], [-5.888, -8.364, -7.853], [-1.953, -2.83, -7.846], [-9.821, -8.366, -7.821], [-3.926, -1.405, -7.902], [-7.858, -6.941, -7.888], [-3.919, -6.935, -7.87], [-7.853, -1.423, -7.827], [-7.854, -5.517, -5.898], [-9.82, -9.738, -5.889], [-3.932, -5.519, -5.888], [-5.896, -9.73, -5.905], [-7.855, -11.092, -5.906], [-5.89, -4.177, -5.893], [-3.931, -11.071, -5.879], [-1.967, -4.186, -5.899], [-7.861, -6.951, -3.931], [-9.826, -8.391, -3.931], [-3.93, -6.951, -3.931], [-5.896, -8.391, -3.931], [-3.93, -1.39, -3.931], [-5.896, -2.83, -3.931], [-7.861, -1.39, -3.931], [-1.965, -2.83, -3.931], [-7.861, -5.512, -1.965], [-9.826, -9.732, -1.965], [-3.93, -5.512, -1.965], [-5.896, -9.732, -1.965], [-7.861, -11.073, -1.965], [-5.896, -4.171, -1.965], [-3.93, -11.073, -1.965], [-1.965, -4.171, -1.965], [-7.861, -6.951, 0.0], [-9.826, -8.391, 0.0], [-3.93, -6.951, 0.0], [-5.896, -8.391, 0.0], [-3.93, -1.39, 0.0], [-5.896, -2.83, 0.0], [-7.861, -1.39, 0.0], [-1.965, -2.83, 0.0], [-7.861, -5.512, 1.965], [-9.826, -9.732, 1.965], [-3.93, -5.512, 1.965], [-5.896, -9.732, 1.965], [-7.861, -11.073, 1.965], [-5.896, -4.171, 1.965], [-3.93, -11.073, 1.965], [-1.965, -4.171, 1.965], [-7.861, -6.951, 3.931], [-9.826, -8.391, 3.931], [-3.93, -6.951, 3.931], [-5.896, -8.391, 3.931], [-3.93, -1.39, 3.931], [-5.896, -2.83, 3.931], [-7.861, -1.39, 3.931], [-1.965, -2.83, 3.931], [-7.867, -5.522, 5.889], [-9.833, -9.733, 5.902], [-3.93, -5.52, 5.902], [-5.894, -9.74, 5.889], [-7.867, -11.072, 5.879], [-5.902, -4.188, 5.896], [-3.93, -11.096, 5.91], [-1.965, -4.181, 5.889], [-3.931, -1.426, 7.823], [-7.86, -6.939, 7.87], [-3.938, -6.945, 7.892], [-7.865, -1.409, 7.907], [-5.901, -8.37, 7.824], [-5.891, -2.835, 7.844], [-9.829, -8.366, 7.849], [-1.969, -2.85, 7.852], [-3.944, 0.045, 9.726], [-7.875, -5.465, 9.804], [-7.876, 0.085, 9.846], [-5.938, -9.752, 9.738], [-9.816, -9.746, 9.784], [-3.91, -5.577, 9.905], [-1.987, -4.187, 9.828], [-5.889, -4.139, 9.897], [-3.746, -1.223, 11.785], [-6.153, -8.664, 11.792], [-7.904, -6.808, 11.855], [-1.931, -2.957, 11.826], [-7.888, -1.263, 11.901], [-5.782, -2.67, 11.884], [-4.01, -7.257, 11.891], [-9.679, -8.688, 11.875], [-5.453, -5.206, 11.998], [-6.835, -10.576, 13.696], [-4.188, -10.636, 13.829], [-9.405, -6.115, 13.875], [-9.454, -10.482, 13.865], [-8.079, -8.39, 13.882], [-8.168, -3.899, 13.921], [-6.821, -6.084, 13.941], [-1.591, -1.686, 13.966], [-2.862, -3.912, 13.95], [-4.184, -6.081, 13.974], [-10.767, -8.344, 13.999], [-6.794, -1.669, 14.036], [-4.246, -1.642, 14.054], [-5.528, -3.876, 14.035], [-5.464, -8.435, 14.053], [-1.595, -0.144, 15.912], [-8.124, -6.857, 15.952], [-4.198, -0.122, 15.954], [-6.801, -0.137, 15.963], [-9.436, -4.642, 15.962], [-6.832, -9.082, 15.957], [-2.871, -6.822, 15.968], [-9.419, -9.051, 15.965], [-5.514, -6.829, 15.98], [-6.84, -4.62, 15.989], [-4.187, -4.609, 15.989], [-2.89, -2.384, 15.991], [-8.134, -2.405, 16.0], [-4.167, -9.097, 16.002], [-5.512, -2.372, 16.032], [-10.733, -9.779, 18.02], [-5.51, -9.787, 17.996], [-8.131, -0.87, 17.979], [-8.127, -9.778, 18.006], [-2.886, -0.871, 17.988], [-1.581, -3.119, 17.997], [-5.506, -0.862, 18.019], [-4.195, -3.103, 18.019], [-2.883, -5.333, 18.01], [-6.821, -3.107, 18.02], [-5.51, -5.326, 18.011], [-4.194, -7.555, 17.996], [-8.132, -5.345, 18.003], [-6.816, -7.564, 17.996], [-9.436, -7.558, 17.998], [-4.195, -10.505, 20.038], [-6.818, -10.506, 20.033], [-1.577, -1.599, 20.01], [-9.436, -10.498, 20.061], [-4.197, -1.589, 20.029], [-2.888, -3.823, 20.027], [-6.821, -1.588, 20.03], [-5.508, -3.818, 20.036], [-4.198, -6.051, 20.027], [-8.129, -3.826, 20.025], [-6.814, -6.056, 20.025], [-5.502, -8.279, 20.022], [-9.438, -6.055, 20.029], [-8.128, -8.275, 20.025], [-10.745, -8.27, 20.032], [-1.582, -0.109, 22.064], [-4.193, -0.101, 22.091], [-2.893, -2.31, 22.042], [-6.819, -0.099, 22.104], [-5.507, -2.302, 22.06], [-4.197, -4.537, 22.045], [-8.134, -2.307, 22.044], [-6.818, -4.543, 22.039], [-5.499, -6.778, 22.056], [-9.443, -4.538, 22.035], [-8.124, -6.77, 22.05], [-6.818, -8.999, 22.036], [-2.889, -6.762, 22.063], [-9.436, -8.987, 22.065], [-4.184, -8.995, 22.051]]}, "structure_relaxed_in_r2scan": {"lattice_angstrom": [[-7.861, 0.0, 0.0], [-3.93, -11.122, 0.0], [2.645, -2.033, 40.077]], "species": ["Cu", "Cu", "Cu", "Cu", "Cu", "Cu", "Cu", "Cu", "Cu", "Cu", "Cu", "Cu", "Cu", "Cu", "Cu", "Cu", "Cu", "Cu", "Cu", "Cu", "Cu", "Cu", "Cu", "Cu", "Cu", "Cu", "Cu", "Cu", "Cu", "Cu", "Cu", "Ga", "Ga", "As", "As", "Ga", "As", "Ga", "As", "P", "P", "P", "Ga", "P", "Ga", "Ga", "Ga", "Ga", "Ga", "Ga", "Ga", "As", "As", "As", "As", "Ga", "P", "Ga", "P", "Ga", "P", "Ga", "P", "As", "Ga", "As", "Ga", "As", "Ga", "As", "Ga", "Ga", "P", "Ga", "P", "Ga", "P", "Ga", "P", "As", "Ga", "As", "Ga", "As", "Ga", "As", "Ga", "Ga", "P", "Ga", "P", "Ga", "P", "Ga", "P", "As", "Ga", "As", "Ga", "As", "Ga", "As", "Ga", "Ga", "P", "Ga", "P", "Ga", "P", "Ga", "P", "As", "As", "As", "As", "Ga", "Ga", "Ga", "Ga", "Ga", "Ga", "Ga", "P", "P", "Ga", "P", "P", "As", "Ga", "As", "Ga", "As", "Ga", "As", "Ga", "Cu", "Cu", "Cu", "Cu", "Cu", "Cu", "Cu", "Cu", "Cu", "Cu", "Cu", "Cu", "Cu", "Cu", "Cu", "Cu", "Cu", "Cu", "Cu", "Cu", "Cu", "Cu", "Cu", "Cu", "Cu", "Cu", "Cu", "Cu", "Cu", "Cu", "Cu", "Cu", "Cu", "Cu", "Cu", "Cu", "Cu", "Cu", "Cu", "Cu", "Cu", "Cu", "Cu", "Cu", "Cu", "Cu", "Cu", "Cu", "Cu", "Cu", "Cu", "Cu", "Cu", "Cu", "Cu", "Cu", "Cu", "Cu", "Cu", "Cu", "Cu", "Cu", "Cu", "Cu", "Cu", "Cu", "Cu", "Cu", "Cu", "Cu", "Cu", "Cu", "Cu", "Cu", "Cu", "Cu"], "cartesian_positions_angstrom": [[-8.145, -7.638, -16.01], [-1.607, -0.928, -16.015], [-2.944, -3.188, -16.011], [-8.132, -3.19, -16.002], [-4.23, -0.956, -16.001], [-9.462, -5.423, -15.994], [-5.52, -3.17, -15.995], [-2.909, -7.628, -15.982], [-4.218, -5.395, -15.98], [-6.828, -0.94, -15.985], [-5.505, -7.617, -15.97], [-6.813, -5.416, -15.969], [-6.87, -9.877, -15.94], [-9.453, -9.919, -15.938], [-4.198, -9.87, -15.922], [-9.422, -8.415, -14.058], [-1.624, -3.861, -14.043], [-8.18, -1.62, -14.062], [-2.879, -1.648, -14.048], [-6.867, -8.336, -13.999], [-8.127, -6.074, -13.978], [-6.809, -3.898, -13.959], [-5.543, -1.656, -14.002], [-2.908, -6.067, -13.948], [-4.269, -3.877, -13.924], [-4.177, -8.374, -13.915], [-5.553, -10.475, -13.851], [-5.5, -6.095, -13.887], [-8.139, -10.627, -13.809], [-10.778, -10.561, -13.69], [-9.389, -5.171, -12.0], [-5.76, -8.647, -11.874], [-1.849, -2.634, -11.9], [-7.951, -7.235, -11.892], [-3.963, -1.228, -11.904], [-5.851, -2.945, -11.866], [-3.958, -6.837, -11.87], [-10.06, -8.709, -11.804], [-7.668, -1.189, -11.792], [-1.958, -4.117, -9.901], [-5.91, -4.171, -9.84], [-5.877, -9.734, -9.777], [-7.84, -5.558, -9.915], [-9.856, -9.749, -9.709], [-3.933, 0.093, -9.839], [-3.937, -5.458, -9.833], [-7.865, 0.055, -9.724], [-5.894, -2.847, -7.863], [-5.891, -8.358, -7.855], [-1.957, -2.835, -7.848], [-9.825, -8.358, -7.823], [-3.929, -1.404, -7.9], [-7.863, -6.93, -7.89], [-3.924, -6.922, -7.875], [-7.858, -1.425, -7.822], [-7.855, -5.51, -5.905], [-9.821, -9.732, -5.885], [-3.933, -5.513, -5.895], [-5.898, -9.724, -5.9], [-7.856, -11.086, -5.914], [-5.891, -4.172, -5.889], [-3.932, -11.066, -5.888], [-1.967, -4.182, -5.891], [-7.861, -6.951, -3.931], [-9.826, -8.391, -3.931], [-3.93, -6.951, -3.931], [-5.896, -8.391, -3.931], [-3.93, -1.39, -3.931], [-5.896, -2.83, -3.931], [-7.861, -1.39, -3.931], [-1.965, -2.83, -3.931], [-7.861, -5.512, -1.965], [-9.826, -9.732, -1.965], [-3.93, -5.512, -1.965], [-5.896, -9.732, -1.965], [-7.861, -11.073, -1.965], [-5.896, -4.171, -1.965], [-3.93, -11.073, -1.965], [-1.965, -4.171, -1.965], [-7.861, -6.951, 0.0], [-9.826, -8.391, 0.0], [-3.93, -6.951, 0.0], [-5.896, -8.391, 0.0], [-3.93, -1.39, 0.0], [-5.896, -2.83, 0.0], [-7.861, -1.39, 0.0], [-1.965, -2.83, 0.0], [-7.861, -5.512, 1.965], [-9.826, -9.732, 1.965], [-3.93, -5.512, 1.965], [-5.896, -9.732, 1.965], [-7.861, -11.073, 1.965], [-5.896, -4.171, 1.965], [-3.93, -11.073, 1.965], [-1.965, -4.171, 1.965], [-7.861, -6.951, 3.931], [-9.826, -8.391, 3.931], [-3.93, -6.951, 3.931], [-5.896, -8.391, 3.931], [-3.93, -1.39, 3.931], [-5.896, -2.83, 3.931], [-7.861, -1.39, 3.931], [-1.965, -2.83, 3.931], [-7.866, -5.518, 5.895], [-9.831, -9.731, 5.897], [-3.928, -5.515, 5.906], [-5.892, -9.739, 5.884], [-7.864, -11.07, 5.887], [-5.901, -4.187, 5.889], [-3.929, -11.092, 5.915], [-1.964, -4.179, 5.887], [-3.932, -1.435, 7.818], [-7.858, -6.937, 7.868], [-3.939, -6.944, 7.886], [-7.865, -1.413, 7.901], [-5.901, -8.373, 7.826], [-5.892, -2.843, 7.847], [-9.827, -8.371, 7.854], [-1.968, -2.856, 7.86], [-3.943, 0.038, 9.72], [-7.869, -5.475, 9.821], [-7.873, 0.081, 9.84], [-5.937, -9.761, 9.72], [-9.814, -9.75, 9.774], [-3.912, -5.578, 9.91], [-1.981, -4.191, 9.832], [-5.893, -4.138, 9.891], [-3.738, -1.226, 11.778], [-6.145, -8.704, 11.807], [-7.904, -6.851, 11.858], [-1.914, -2.957, 11.846], [-7.89, -1.252, 11.901], [-5.777, -2.656, 11.883], [-4.027, -7.266, 11.889], [-9.688, -8.668, 11.872], [-5.414, -5.168, 11.997], [-6.832, -10.588, 13.699], [-4.187, -10.644, 13.81], [-9.407, -6.113, 13.876], [-9.461, -10.494, 13.865], [-8.084, -8.408, 13.904], [-8.174, -3.895, 13.906], [-6.82, -6.082, 13.919], [-1.596, -1.689, 13.995], [-2.865, -3.917, 13.946], [-4.174, -6.087, 13.967], [-10.778, -8.37, 13.999], [-6.79, -1.677, 14.036], [-4.233, -1.653, 14.054], [-5.531, -3.877, 14.039], [-5.47, -8.463, 14.061], [-1.595, -0.146, 15.922], [-8.127, -6.86, 15.93], [-4.202, -0.124, 15.947], [-6.811, -0.14, 15.956], [-9.437, -4.645, 15.961], [-6.844, -9.09, 15.968], [-2.87, -6.824, 15.96], [-9.424, -9.057, 15.97], [-5.524, -6.832, 15.966], [-6.857, -4.628, 15.974], [-4.181, -4.61, 15.982], [-2.892, -2.39, 16.004], [-8.134, -2.412, 16.003], [-4.171, -9.102, 16.007], [-5.513, -2.373, 16.027], [-10.734, -9.779, 18.027], [-5.513, -9.779, 18.004], [-8.126, -0.869, 17.981], [-8.131, -9.778, 18.013], [-2.892, -0.862, 17.995], [-1.582, -3.121, 18.004], [-5.507, -0.859, 18.01], [-4.201, -3.102, 18.014], [-2.887, -5.331, 18.014], [-6.813, -3.109, 18.012], [-5.512, -5.318, 17.994], [-4.198, -7.551, 17.996], [-8.131, -5.347, 17.998], [-6.819, -7.56, 17.99], [-9.438, -7.556, 18.003], [-4.198, -10.493, 20.037], [-6.82, -10.491, 20.039], [-1.576, -1.586, 20.008], [-9.432, -10.489, 20.065], [-4.197, -1.58, 20.028], [-2.895, -3.811, 20.033], [-6.816, -1.581, 20.03], [-5.505, -3.81, 20.048], [-4.205, -6.036, 20.03], [-8.123, -3.818, 20.024], [-6.81, -6.045, 20.018], [-5.505, -8.264, 20.034], [-9.436, -6.042, 20.032], [-8.124, -8.264, 20.035], [-10.751, -8.258, 20.043], [-1.584, -0.082, 22.068], [-4.188, -0.079, 22.093], [-2.885, -2.288, 22.047], [-6.822, -0.073, 22.099], [-5.502, -2.281, 22.067], [-4.193, -4.519, 22.064], [-8.131, -2.285, 22.049], [-6.813, -4.525, 22.054], [-5.502, -6.753, 22.071], [-9.441, -4.512, 22.036], [-8.12, -6.742, 22.052], [-6.814, -8.976, 22.055], [-2.889, -6.734, 22.067], [-9.435, -8.962, 22.067], [-4.19, -8.974, 22.065]]}}, {"contact_face": "(100)", "contact_strains_percent": [4.2, -1.7], "area_angstrom2": 65.6, "formula": "As21Cu82Ga39P18", "electron_barrier_eV": 0.98, "hole_barrier_eV": 0.83, "interface_energy_J_per_m2": 1.22, "k_mesh": [6, 2, 1], "largest_force_eV_per_angstrom": 0.03, "relaxation_settled": true, "thickest_mixed_layer_angstrom": 0.0, "contact_atoms": 82, "contact_atoms_over_3.6_angstrom_from_the_semiconductors": 60, "structure_from_the_learned_potential": {"lattice_angstrom": [[0.0, 5.561, 0.0], [-11.791, 0.0, 0.0], [3.304, -1.645, 40.185]], "species": ["Cu", "Cu", "Cu", "Cu", "Cu", "Cu", "Cu", "Cu", "Cu", "Cu", "Cu", "Cu", "Cu", "Cu", "Cu", "Cu", "Cu", "Cu", "Cu", "Cu", "Cu", "Ga", "As", "Ga", "As", "As", "Ga", "P", "P", "P", "Ga", "Ga", "Ga", "Ga", "Ga", "Ga", "As", "As", "As", "Ga", "P", "Ga", "P", "Ga", "P", "As", "Ga", "As", "Ga", "As", "Ga", "Ga", "P", "Ga", "P", "Ga", "P", "As", "Ga", "As", "Ga", "As", "Ga", "Ga", "P", "Ga", "P", "Ga", "P", "As", "Ga", "As", "Ga", "As", "Ga", "Ga", "P", "Ga", "P", "Ga", "P", "As", "As", "As", "Ga", "Ga", "Ga", "Ga", "Ga", "Ga", "P", "P", "P", "Ga", "As", "As", "Ga", "As", "Ga", "Cu", "Cu", "Cu", "Cu", "Cu", "Cu", "Cu", "Cu", "Cu", "Cu", "Cu", "Cu", "Cu", "Cu", "Cu", "Cu", "Cu", "Cu", "Cu", "Cu", "Cu", "Cu", "Cu", "Cu", "Cu", "Cu", "Cu", "Cu", "Cu", "Cu", "Cu", "Cu", "Cu", "Cu", "Cu", "Cu", "Cu", "Cu", "Cu", "Cu", "Cu", "Cu", "Cu", "Cu", "Cu", "Cu", "Cu", "Cu", "Cu", "Cu", "Cu", "Cu", "Cu", "Cu", "Cu", "Cu", "Cu", "Cu", "Cu", "Cu", "Cu"], "cartesian_positions_angstrom": [[-10.015, 0.293, -15.729], [-7.655, 1.438, -15.724], [-8.837, 3.655, -15.718], [-5.294, 2.578, -15.705], [-11.218, 2.501, -15.687], [-6.469, 4.811, -15.709], [-4.119, 0.363, -15.686], [-2.93, 3.694, -15.674], [-0.607, 4.776, -15.672], [-1.769, 1.398, -15.605], [-9.457, 1.93, -14.013], [-4.779, 4.282, -13.989], [-1.142, 3.082, -13.946], [-10.547, 4.202, -13.985], [-7.11, 3.094, -13.958], [-8.159, 5.369, -13.933], [-3.512, 2.023, -13.885], [-5.852, 0.988, -13.902], [-0.018, 0.793, -13.791], [-2.455, 5.338, -13.756], [-9.864, 0.324, -12.189], [-5.729, 2.599, -11.969], [-0.099, 4.251, -11.921], [-2.098, 2.477, -11.822], [-7.856, 4.203, -11.839], [-3.823, 4.253, -11.818], [-9.855, 2.781, -11.751], [-5.862, 1.449, -9.869], [-9.831, 1.346, -9.835], [-1.965, 1.378, -9.768], [-7.781, 5.636, -9.844], [-0.039, 5.592, -9.818], [-3.944, 5.624, -9.803], [-5.887, 2.738, -7.865], [-9.81, 2.733, -7.851], [-1.97, 2.746, -7.83], [-7.847, 4.175, -7.888], [-11.784, 4.148, -7.87], [-3.933, 4.176, -7.854], [-7.854, 0.035, -5.897], [-9.818, 1.381, -5.899], [-3.934, 0.048, -5.885], [-5.897, 1.39, -5.904], [0.006, 0.041, -5.897], [-1.963, 1.383, -5.889], [-7.861, 4.171, -3.931], [-9.826, 2.732, -3.931], [-3.93, 4.171, -3.931], [-5.896, 2.732, -3.931], [0.0, 4.171, -3.931], [-1.965, 2.732, -3.931], [-7.861, 0.049, -1.965], [-9.826, 1.39, -1.965], [-3.93, 0.049, -1.965], [-5.896, 1.39, -1.965], [0.0, 0.049, -1.965], [-1.965, 1.39, -1.965], [-7.861, 4.171, 0.0], [-9.826, 2.732, 0.0], [-3.93, 4.171, 0.0], [-5.896, 2.732, 0.0], [0.0, 4.171, 0.0], [-1.965, 2.732, 0.0], [-7.861, 0.049, 1.965], [-9.826, 1.39, 1.965], [-3.93, 0.049, 1.965], [-5.896, 1.39, 1.965], [0.0, 0.049, 1.965], [-1.965, 1.39, 1.965], [-7.861, 4.171, 3.931], [-9.826, 2.732, 3.931], [-3.93, 4.171, 3.931], [-5.896, 2.732, 3.931], [0.0, 4.171, 3.931], [-1.965, 2.732, 3.931], [-7.863, 0.038, 5.899], [-9.832, 1.381, 5.887], [-3.93, 0.033, 5.899], [-5.895, 1.378, 5.896], [-0.01, 0.046, 5.887], [-1.973, 1.388, 5.9], [-0.016, 4.174, 7.856], [-7.866, 4.146, 7.872], [-3.927, 4.171, 7.888], [-9.845, 2.744, 7.829], [-5.892, 2.732, 7.846], [-1.967, 2.734, 7.862], [-7.92, 5.592, 9.818], [-0.031, 5.615, 9.81], [-3.868, 5.637, 9.837], [-9.846, 1.373, 9.765], [-5.917, 1.341, 9.827], [-1.947, 1.444, 9.866], [-5.941, 2.789, 11.734], [-11.7, 4.236, 11.824], [-3.95, 4.215, 11.837], [-9.97, 2.454, 11.828], [-7.981, 4.235, 11.906], [-1.836, 2.602, 11.964], [-5.984, 0.343, 12.187], [-10.352, 5.371, 13.751], [-7.922, 0.832, 13.793], [-11.425, 2.05, 13.877], [-4.274, 5.393, 13.924], [-1.968, 1.007, 13.9], [-3.216, 3.12, 13.955], [-6.662, 4.232, 13.979], [-0.887, 4.308, 13.982], [-9.042, 3.117, 13.947], [-5.567, 1.956, 14.008], [-9.674, 1.427, 15.6], [-10.831, 3.722, 15.665], [-8.507, 4.807, 15.669], [-7.326, 2.53, 15.685], [-0.23, 0.39, 15.68], [-2.58, 4.837, 15.702], [-1.404, 2.605, 15.698], [-4.949, 3.682, 15.712], [-3.766, 1.464, 15.718], [-6.126, 0.32, 15.724], [-10.252, 5.372, 17.438], [-9.092, 3.113, 17.419], [-7.911, 0.892, 17.446], [-0.803, 4.268, 17.446], [-11.419, 2.038, 17.431], [-4.356, 5.356, 17.467], [-3.174, 3.144, 17.46], [-1.987, 0.928, 17.467], [-6.744, 4.216, 17.45], [-5.548, 2.01, 17.464], [-10.838, 3.695, 19.204], [-9.666, 1.464, 19.207], [-8.498, 4.782, 19.206], [-1.397, 2.595, 19.209], [-0.219, 0.367, 19.209], [-4.955, 3.685, 19.211], [-3.769, 1.47, 19.214], [-2.581, 4.812, 19.212], [-7.321, 2.56, 19.211], [-6.14, 0.336, 19.212], [-11.424, 2.03, 20.975], [-10.252, 5.359, 20.97], [-9.084, 3.117, 20.98], [-1.986, 0.925, 20.966], [-0.808, 4.26, 20.97], [-5.545, 2.012, 20.969], [-4.358, 5.359, 20.965], [-3.172, 3.14, 20.965], [-7.909, 0.889, 20.971], [-6.729, 4.226, 20.973], [-0.214, 0.368, 22.746], [-10.838, 3.704, 22.74], [-9.679, 1.442, 22.76], [-2.573, 4.818, 22.71], [-1.39, 2.596, 22.73], [-6.135, 0.338, 22.717], [-4.942, 3.684, 22.712], [-3.76, 1.473, 22.718], [-8.498, 4.783, 22.737], [-7.332, 2.543, 22.733]]}, "structure_relaxed_in_r2scan": {"lattice_angstrom": [[0.0, 5.561, 0.0], [-11.791, 0.0, 0.0], [3.299, -1.629, 40.207]], "species": ["Cu", "Cu", "Cu", "Cu", "Cu", "Cu", "Cu", "Cu", "Cu", "Cu", "Cu", "Cu", "Cu", "Cu", "Cu", "Cu", "Cu", "Cu", "Cu", "Cu", "Cu", "Ga", "As", "Ga", "As", "As", "Ga", "P", "P", "P", "Ga", "Ga", "Ga", "Ga", "Ga", "Ga", "As", "As", "As", "Ga", "P", "Ga", "P", "Ga", "P", "As", "Ga", "As", "Ga", "As", "Ga", "Ga", "P", "Ga", "P", "Ga", "P", "As", "Ga", "As", "Ga", "As", "Ga", "Ga", "P", "Ga", "P", "Ga", "P", "As", "Ga", "As", "Ga", "As", "Ga", "Ga", "P", "Ga", "P", "Ga", "P", "As", "As", "As", "Ga", "Ga", "Ga", "Ga", "Ga", "Ga", "P", "P", "P", "Ga", "As", "As", "Ga", "As", "Ga", "Cu", "Cu", "Cu", "Cu", "Cu", "Cu", "Cu", "Cu", "Cu", "Cu", "Cu", "Cu", "Cu", "Cu", "Cu", "Cu", "Cu", "Cu", "Cu", "Cu", "Cu", "Cu", "Cu", "Cu", "Cu", "Cu", "Cu", "Cu", "Cu", "Cu", "Cu", "Cu", "Cu", "Cu", "Cu", "Cu", "Cu", "Cu", "Cu", "Cu", "Cu", "Cu", "Cu", "Cu", "Cu", "Cu", "Cu", "Cu", "Cu", "Cu", "Cu", "Cu", "Cu", "Cu", "Cu", "Cu", "Cu", "Cu", "Cu", "Cu", "Cu"], "cartesian_positions_angstrom": [[-10.022, 0.287, -15.732], [-7.671, 1.431, -15.731], [-8.838, 3.654, -15.715], [-5.288, 2.578, -15.697], [-11.232, 2.492, -15.688], [-6.466, 4.81, -15.714], [-4.123, 0.352, -15.692], [-2.937, 3.688, -15.666], [-0.612, 4.761, -15.667], [-1.783, 1.383, -15.613], [-9.479, 1.933, -14.02], [-4.775, 4.286, -13.972], [-1.151, 3.06, -13.953], [-10.561, 4.2, -13.986], [-7.115, 3.086, -13.973], [-8.154, 5.38, -13.926], [-3.517, 2.002, -13.869], [-5.856, 0.984, -13.91], [-0.046, 0.784, -13.79], [-2.457, 5.325, -13.754], [-9.906, 0.336, -12.221], [-5.713, 2.611, -11.98], [-0.099, 4.261, -11.896], [-2.076, 2.478, -11.814], [-7.863, 4.198, -11.834], [-3.797, 4.265, -11.803], [-9.865, 2.777, -11.749], [-5.858, 1.455, -9.866], [-9.826, 1.355, -9.812], [-1.959, 1.38, -9.747], [-7.786, 5.64, -9.852], [-0.024, 5.598, -9.808], [-3.939, 5.636, -9.8], [-5.889, 2.746, -7.87], [-9.81, 2.734, -7.848], [-1.967, 2.752, -7.828], [-7.85, 4.182, -7.884], [-11.779, 4.153, -7.855], [-3.931, 4.18, -7.852], [-7.853, 0.042, -5.902], [-9.816, 1.387, -5.888], [-3.933, 0.054, -5.891], [-5.895, 1.396, -5.902], [0.008, 0.05, -5.898], [-1.962, 1.388, -5.883], [-7.861, 4.171, -3.931], [-9.826, 2.732, -3.931], [-3.93, 4.171, -3.931], [-5.896, 2.732, -3.931], [0.0, 4.171, -3.931], [-1.965, 2.732, -3.931], [-7.861, 0.049, -1.965], [-9.826, 1.39, -1.965], [-3.93, 0.049, -1.965], [-5.896, 1.39, -1.965], [0.0, 0.049, -1.965], [-1.965, 1.39, -1.965], [-7.861, 4.171, 0.0], [-9.826, 2.732, 0.0], [-3.93, 4.171, 0.0], [-5.896, 2.732, 0.0], [0.0, 4.171, 0.0], [-1.965, 2.732, 0.0], [-7.861, 0.049, 1.965], [-9.826, 1.39, 1.965], [-3.93, 0.049, 1.965], [-5.896, 1.39, 1.965], [0.0, 0.049, 1.965], [-1.965, 1.39, 1.965], [-7.861, 4.171, 3.931], [-9.826, 2.732, 3.931], [-3.93, 4.171, 3.931], [-5.896, 2.732, 3.931], [0.0, 4.171, 3.931], [-1.965, 2.732, 3.931], [-7.859, 0.047, 5.899], [-9.828, 1.385, 5.884], [-3.927, 0.039, 5.902], [-5.89, 1.384, 5.887], [-0.006, 0.051, 5.891], [-1.97, 1.391, 5.9], [-0.008, 4.175, 7.851], [-7.856, 4.148, 7.856], [-3.924, 4.174, 7.88], [-9.834, 2.747, 7.829], [-5.887, 2.729, 7.847], [-1.964, 2.739, 7.866], [-7.895, 5.592, 9.809], [-0.019, 5.626, 9.799], [-3.861, 5.634, 9.843], [-9.831, 1.371, 9.748], [-5.899, 1.342, 9.807], [-1.935, 1.45, 9.864], [-5.933, 2.777, 11.729], [-11.664, 4.259, 11.806], [-3.949, 4.206, 11.829], [-9.947, 2.463, 11.816], [-7.961, 4.228, 11.88], [-1.806, 2.62, 11.975], [-6.02, 0.358, 12.227], [-10.356, 5.361, 13.746], [-7.939, 0.826, 13.799], [-11.424, 2.043, 13.86], [-4.268, 5.399, 13.918], [-1.963, 1.008, 13.909], [-3.221, 3.113, 13.963], [-6.675, 4.228, 13.982], [-0.881, 4.31, 13.962], [-9.044, 3.098, 13.95], [-5.578, 1.966, 14.019], [-9.681, 1.417, 15.603], [-10.838, 3.718, 15.665], [-8.514, 4.793, 15.666], [-7.335, 2.532, 15.693], [-0.229, 0.383, 15.675], [-2.577, 4.84, 15.701], [-1.396, 2.612, 15.69], [-4.95, 3.685, 15.717], [-3.776, 1.463, 15.721], [-6.132, 0.319, 15.72], [-10.256, 5.367, 17.438], [-9.094, 3.108, 17.427], [-7.913, 0.888, 17.441], [-0.813, 4.268, 17.449], [-11.424, 2.033, 17.423], [-4.356, 5.359, 17.473], [-3.176, 3.145, 17.458], [-1.993, 0.933, 17.466], [-6.741, 4.221, 17.449], [-5.553, 2.008, 17.472], [-10.841, 3.695, 19.208], [-9.671, 1.462, 19.205], [-8.505, 4.777, 19.208], [-1.395, 2.601, 19.209], [-0.222, 0.369, 19.213], [-4.962, 3.684, 19.211], [-3.769, 1.477, 19.224], [-2.585, 4.817, 19.215], [-7.325, 2.559, 19.221], [-6.148, 0.334, 19.212], [-11.43, 2.033, 20.983], [-10.259, 5.36, 20.991], [-9.09, 3.116, 21.0], [-1.987, 0.93, 20.979], [-0.812, 4.268, 20.99], [-5.55, 2.012, 20.984], [-4.366, 5.365, 20.973], [-3.173, 3.148, 20.975], [-7.919, 0.888, 20.979], [-6.736, 4.228, 20.991], [-0.224, 0.378, 22.772], [-10.848, 3.702, 22.759], [-9.685, 1.446, 22.777], [-2.584, 4.831, 22.725], [-1.406, 2.598, 22.744], [-6.14, 0.348, 22.732], [-4.946, 3.688, 22.722], [-3.764, 1.479, 22.739], [-8.505, 4.787, 22.759], [-7.334, 2.548, 22.757]]}}], "run_times": ["structure search with the learned potential PET-MAD, 8 runs (148 to 218 atoms): 601 to 1,325 s each on 16 vCPUs (AMD EPYC, Intel Xeon).", "r²SCAN relaxation in our DFT code, 3 runs (209 to 216 atoms): 241 to 408 s each on 60 vCPUs (AMD EPYC).", "r²SCAN single point in our DFT code (209 atoms): 519 s on 60 vCPUs (AMD EPYC).", "r²SCAN single point in our DFT code, 2 runs (211 to 216 atoms): 266 to 288 s each on 60 vCPUs (AMD EPYC).", "r²SCAN relaxation in our DFT code (160 atoms): 187 s on 16 vCPUs (AMD EPYC).", "r²SCAN single point in our DFT code (160 atoms): 390 s on 16 vCPUs (AMD EPYC)."]}